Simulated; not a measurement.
{"formula": "Mg2CdZnS4", "space_group": "I-42m", "property": "point defect", "of": {"defect": "Li on Cd's site"}, "method": {"name": "HSE06 supercell at one k-point, with the atoms held where r²SCAN left them after a search in PBEsol, and corrected for its size", "program": "VASP 6.6.1, with our DFT code for the band gap and the permittivities, and pydefect 0.10.1 for the correction", "known_error": "Only two deep acceptors' levels were checked, which were 0.06 and 0.13 eV deeper than measured; it binds localised holes less deeply than our study in r²SCAN, by up to 2 eV in the widest gaps."}, "notes": ["Charges from +1 to −1 were calculated, in a supercell of 48 atoms whose images lie 10.6 Å apart. There, at one mean-value k-point, away from Γ, VASP relaxed ten defect structures with PBEsol, and then, with r²SCAN, the best at each charge that the defect held. A relaxation stops, often at its first step in the second functional, once it is predicted to gain under 4 meV more in the first or 8 meV in the second, and that gain is counted. One that runs out of steps may have up to 50 meV left. The size correction (after Kumagai and Oba) uses a static permittivity of 7.4 to 7.5 by axis.", "This Li has no valence electron left to give once the defect's charge is −1, so at +1 the further holes are on the host's atoms. Only the nearest neighbours are listed, so longer bonds may be left out.", "The remaining notes are on the crystal's structure and ground state.", "The gap in r²SCAN is typically 20 to 30% too narrow, by our tests."], "caution": "Some of these results are doubtful; see the notes after them.", "values": {"host_band_gap_eV": 3.46, "stable_charges": null, "transition_levels": [{"charges": "+1/-1", "above_valence_band_eV": null, "below_conduction_band_eV": null}]}, "structure": {"cell": {"a": 5.669, "c": 11.184}, "sites": [["Mg", "4d", 0, 0.5, 0.25], ["Cd", "2a", 0, 0, 0], ["Zn", "2b", 0, 0, 0.5], ["S", "8i", 0.2348, 0.2348, 0.3748]], "relaxed_in": "r²SCAN", "starting_structure": "a calculated one from the Alexandria database"}, "ground_state": {"method": "r²SCAN", "program": "our DFT code", "energy_above_hull_meV_per_atom": 22, "magnetic_order": "none"}, "notes_on_the_results": {"notes": ["VASP then ran HSE06 on three of the defect's structures and on the perfect cell, with the atoms held. Those are the states that were stable in r²SCAN or might become so, and the hybrid hasn't tested any other charge. The valence-band top is the perfect cell's highest level, moved by r²SCAN's step from its k-point to the true top, and the gap of 3.5 eV is HSE06's by our DFT code.", "As the Fermi level rises through the gap, the defect's charge seems to go from +1 to −1. (+1/−1) isn't settled: at a charge of 0, the study in r²SCAN, with self-interaction taken out, traps its hole, and the hybrid binds it less than that study does, and by under 0.6 eV if at all, on a structure from that study. Whatever that state's energy, the charges +1 and −1 cross 0.55 eV above the valence-band top and 2.91 eV below the conduction-band bottom, so the acceptor level is at least that deep. The charge of +1 may not be stable at all, since the state at a charge of 0 may lie lower.", "Counting from the valence-band top, the study from r²SCAN's energies, in the same gap, has (0/−1) at 0.87 eV. That study's energy at a charge of 0 isn't plain r²SCAN's, whose self-interaction tends to spread a carrier. The trapped hole's energy is taken from its orbital, as calculated in the same structure without that carrier.", "At a charge of −1, it has 4 S at 2.48 Å, where Cd had 4 S at 2.55 Å. At a charge of +1, it has 4 S at 2.32 to 2.44 Å, where Cd had 4 S at 2.55 Å, and lies 0.4 Å off the site, and 2 S atoms have moved 1.0 to 1.1 Å off their sites, and two S have formed a bond of 2.12 Å.", "With self-interaction taken out, the study in r²SCAN traps a hole 0.87 eV from the valence-band top, at a charge of 0. Methods can differ by half an eV or more on such a carrier, even on one structure.", "These further numbers aren't settled. A state at a charge of 0 isn't counted, since a carrier is bound less than in r²SCAN with its self-interaction taken out. If it is counted, then by HSE06's own states, at +1, 0 and −1, the metastable (0/−1) lies 0.41 eV above the valence-band top. The energy of so spread a hole depends on the cell. At its one k-point, the perfect crystal's highest filled level lies 0.08 eV below the valence-band top, and the hole gains up to 0.12 eV by exchange with itself.", "No starting structure put a second hole into the first one's distortion, so a state with two may lie lower than any here, which would deepen its level or add one.", "HSE06 often makes so wide a gap too narrow, by a few tenths of an eV or, in the widest, by over 2 eV, so levels may lie further from one edge or both than is given, and one just inside the true gap may be missed."]}, "run_times": {"this_property": ["Our DFT code, r²SCAN single point (8 atoms, 75 k-points): 8 s on 4 vCPUs (AMD EPYC).", "Our DFT code, HSE06 single point (8 atoms, 75 k-points): 28 s on 16 vCPUs (AMD EPYC).", "Our DFT code, r²SCAN single point with band energies (8 atoms, 5×5×5 k-mesh, bands at 4 k-points): 10 s on 4 vCPUs (AMD EPYC).", "Our DFT code, r²SCAN DFPT Γ-point phonons, permittivity and Born charges with their ground state (8 atoms, 75 k-points, further k-points of its own for the field's response): 15 s on 16 vCPUs (AMD EPYC).", "pydefect, finite-size charge corrections, 15 runs: 2 to 3 s each on 4 vCPUs, summing to 34 s.", "Its runs, timed or not, include those on the perfect crystal, and the semilocal search for the defect's structures."]}}